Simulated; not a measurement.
{"formula": "Ca2MgIr2", "space_group": "Immm", "property": "a calculation that gave no result", "of": {"calculation": "magnetocrystalline anisotropy", "settings": {"functional": "r2SCAN", "self-consistent": false}}, "method": {"name": "magnetocrystalline anisotropy, for the crystal as relaxed in r²SCAN", "program": "dft"}, "caution": "The crystal's structure or ground state is in some doubt; see the notes after the results.", "structure": {"cell": {"a": 4.367, "b": 5.547, "c": 8.852}, "sites": [["Ca", "4i", 0, 0, 0.3001], ["Mg", "2b", 0, 0.5, 0.5], ["Ir", "4g", 0, 0.2728, 0]], "relaxed_in": "r²SCAN", "starting_structure": "a calculated one, made by putting other elements into a structure from the Materials Project or the Crystallography Open Database and relaxing it with the learned potential PET-OMat"}, "ground_state": {"method": "r²SCAN", "program": "dft", "energy_above_hull_meV_per_atom": 15, "magnetic_order": "ferromagnetic", "kind_of_order_is_decided_in_this_method": false}, "notes_on_the_results": {"notes": ["The anisotropy is not settled, since the spins' response to spin–orbit coupling could not be solved.", "The remaining notes are on the crystal's structure and ground state.", "The magnetic order is undecided, since the lowest states are too close to rank with confidence. DFT often gives a metal weak moments that the real one lacks, so this one's may not be real.", "The moments vanish in a run with spin–orbit coupling, so the magnetic order that is given may exist only without it."]}, "run_times": {"this_calculation": ["r²SCAN single point with force-theorem magnetic anisotropy, stopped by an error (5 atoms, 432 k-points, spin-polarised): 24 s on 16 vCPUs (AMD EPYC)."]}}